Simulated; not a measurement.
{"series": "Monolayers with Sc as an adatom", "what_changes": "the host", "about": "These values are gathered from the members' own records, and the series may have further members that aren't given here. A pair of members is compared in the methods that have both. The methods disagree on it if two put it in opposite orders, each by more than any stated margin, and it's otherwise too close to tell if one is within that margin. Signs are counted likewise. A percentage is null where the mean size is within the margin. Agreement between methods doesn't show that they're right.", "quantities": [{"quantity": "the neutral defect's formation energy, with every element from its own phase, in eV", "methods_and_checks": ["Plane-wave DFT, of single defects or pairs in free-standing monolayers, in cells of 72 to 252 sites at Γ, with no spin–orbit coupling. Each charge's lowest shape and spin was searched for, and charged cells are corrected to a lone defect. HSE06, r²SCAN+rVV10 and rev-vdW-DF2 are relaxed on their own lattices. The screened hybrid, whose exact exchange follows the sheet's screening, is a single point on HSE06's structure. X_Y is X on a site of Y, v a vacancy, ad an adatom and i an interstitial. The levels missed their lab check, by about 15% of the gap against 12 that were measured on substrates, and ordered those no better than chance. HSE06's type of doping was right in 24 of 26 cases. No formation energy was checked against a measurement."], "members": [{"member": "Sc_ad in WS₂", "HSE06": 2.52, "r²SCAN+rVV10": 2.27, "rev-vdW-DF2": 2.26}, {"member": "Sc_ad in WSe₂", "note": "At the charge 0 the same atoms were 1.0 eV lower as another defect, in HSE06, which isn't counted.", "HSE06": 2.78, "r²SCAN+rVV10": 2.57, "rev-vdW-DF2": 2.59}, {"member": "Sc_ad in MoSe₂", "note": "At the charge 0, r²SCAN+rVV10 has another shape or spin than HSE06, and rev-vdW-DF2 starts from that. At the charge 0 the same atoms were 0.9 eV lower as another defect, in HSE06, which isn't counted.", "HSE06": 2.34, "r²SCAN+rVV10": 2.14, "rev-vdW-DF2": 2.19}, {"member": "Sc_ad in MoTe₂", "note": "At the charge 0, r²SCAN+rVV10 has another shape or spin than HSE06, and rev-vdW-DF2 starts from that. At the charge 0 the same atoms were 0.8 eV lower as another defect, in HSE06, which isn't counted.", "HSE06": 2.3, "r²SCAN+rVV10": 2.29, "rev-vdW-DF2": 2.38}, {"member": "Sc_ad in h-BN", "note": "At the charge 0, r²SCAN+rVV10 has another shape or spin than HSE06, and rev-vdW-DF2 starts from that.", "HSE06": 3.51, "r²SCAN+rVV10": 3.51, "rev-vdW-DF2": 3.56}, {"member": "Sc_ad in InSe", "note": "In HSE06 the neutral adatom has moved one of the sheet's atoms 1.4 Å off its site, so this isn't a plain adatom's value.", "HSE06": 0.96, "r²SCAN+rVV10": 0.96}, {"member": "Sc_ad in phosphorene", "note": "At the charge 0 the same atoms were 1.1 eV lower as another defect, in HSE06, which isn't counted.", "HSE06": 1.11, "r²SCAN+rVV10": 0.95, "rev-vdW-DF2": 0.83}, {"member": "Sc_ad in HfS₂", "note": "The defect overlaps its images, so this value depends on the cell's size. In r²SCAN+rVV10 it moves by +0.19 eV from Γ to the zone's boundary.", "HSE06": -0.12, "r²SCAN+rVV10": -0.32, "rev-vdW-DF2": -0.52}, {"member": "Sc_ad in ZrSe₂", "note": "The defect overlaps its images, so this value depends on the cell's size. In r²SCAN+rVV10 it moves by +0.38 eV from Γ to the zone's boundary. In rev-vdW-DF2 a carrier spreads over the cell, unlike in HSE06.", "HSE06": -0.47, "r²SCAN+rVV10": -0.67, "rev-vdW-DF2": -0.94}, {"member": "Sc_ad in PtSe₂", "note": "The defect overlaps its images, so this value depends on the cell's size. In r²SCAN+rVV10 it moves by +0.14 eV from Γ to the zone's boundary. At the charge 0, r²SCAN+rVV10 has another shape or spin than HSE06, and rev-vdW-DF2 starts from that. At the charge 0 the same atoms were 1.2 eV lower as another defect, in HSE06, which isn't counted.", "HSE06": -0.54, "r²SCAN+rVV10": -0.54, "rev-vdW-DF2": -0.51}, {"member": "Sc_ad in PtS₂", "note": "At the charge 0 the same atoms were 1.4 eV lower as another defect, in HSE06, which isn't counted.", "HSE06": -0.61, "r²SCAN+rVV10": -0.55, "rev-vdW-DF2": -0.47}, {"member": "Sc_ad in SnSe₂", "note": "A carrier spreads over the cell, so this value depends on the cell's size. In r²SCAN+rVV10 it moves by +0.24 eV from Γ to the zone's boundary. At the charge 0 the adatom has sunk in and pushed the atom under it towards the other face, nearly as a split interstitial, so this isn't a plain adatom's value.", "HSE06": -1.86, "r²SCAN+rVV10": -1.91, "rev-vdW-DF2": -2.14}, {"member": "Sc_ad in GaS", "HSE06": 1.48, "r²SCAN+rVV10": 1.54, "rev-vdW-DF2": 1.3}, {"member": "Sc_ad in WSSe on the Se face", "HSE06": 2.88, "r²SCAN+rVV10": 2.68, "rev-vdW-DF2": 2.7}], "agreement": {"margin": 0.1, "all methods": {"on_each_member's_sign": {"agree": 14, "disagree": 0}, "on_each_pair's_order": {"agree": 81, "disagree": 2, "too_close_to_tell": 8}}, "r²SCAN+rVV10 against HSE06": {"on_each_member's_sign": {"agree": 14, "disagree": 0}, "on_each_pair's_order": {"agree": 84, "disagree": 1, "too_close_to_tell": 6}, "mean_difference": -0.0971, "mean_absolute_difference_as_percent_of_the_mean_size": 6.8, "mean_absolute_difference_in_changes_between_members_as_percent_of_their_mean_size": 6.8}, "rev-vdW-DF2 against HSE06": {"on_each_member's_sign": {"agree": 13, "disagree": 0}, "on_each_pair's_order": {"agree": 69, "disagree": 2, "too_close_to_tell": 7}, "mean_difference": -0.161, "mean_absolute_difference_as_percent_of_the_mean_size": 11.9, "mean_absolute_difference_in_changes_between_members_as_percent_of_their_mean_size": 10.9}}}, {"quantity": "the (+1/0) level, in eV above the middle of each method's own gap", "methods_and_checks": ["Plane-wave DFT, of single defects or pairs in free-standing monolayers, in cells of 72 to 252 sites at Γ, with no spin–orbit coupling. Each charge's lowest shape and spin was searched for, and charged cells are corrected to a lone defect. HSE06, r²SCAN+rVV10 and rev-vdW-DF2 are relaxed on their own lattices. The screened hybrid, whose exact exchange follows the sheet's screening, is a single point on HSE06's structure. X_Y is X on a site of Y, v a vacancy, ad an adatom and i an interstitial. The levels missed their lab check, by about 15% of the gap against 12 that were measured on substrates, and ordered those no better than chance. HSE06's type of doping was right in 24 of 26 cases. No formation energy was checked against a measurement."], "members": [{"member": "Sc_ad in WS₂", "note": "HSE06's gap is 2.36 eV.", "HSE06": 0.54, "screened hybrid": 0.49, "r²SCAN+rVV10": 0.39, "rev-vdW-DF2": 0.19}, {"member": "Sc_ad in WSe₂", "note": "HSE06's gap is 2.08 eV. At the charge 0 the same atoms were 1.0 eV lower as another defect, in HSE06, which isn't counted.", "HSE06": 0.28, "screened hybrid": 0.24, "r²SCAN+rVV10": 0.17, "rev-vdW-DF2": -0.01}, {"member": "Sc_ad in MoSe₂", "note": "HSE06's gap is 1.98 eV. At the charge 0, r²SCAN+rVV10 has another shape or spin than HSE06, and rev-vdW-DF2 starts from that. At the charge 0 the same atoms were 0.9 eV lower as another defect, in HSE06, which isn't counted.", "HSE06": 0.31, "screened hybrid": 0.43, "r²SCAN+rVV10": 0.25, "rev-vdW-DF2": 0.06}, {"member": "Sc_ad in MoTe₂", "note": "HSE06's gap is 1.57 eV. At the charge 0, r²SCAN+rVV10 has another shape or spin than HSE06, and rev-vdW-DF2 starts from that. At the charge 0 the same atoms were 0.8 eV lower as another defect, in HSE06, which isn't counted.", "HSE06": 0.1, "screened hybrid": 0.38, "r²SCAN+rVV10": 0.18, "rev-vdW-DF2": 0.06}, {"member": "Sc_ad in h-BN", "note": "HSE06's gap is 5.67 eV. At the charge 0, r²SCAN+rVV10 has another shape or spin than HSE06, and rev-vdW-DF2 starts from that.", "HSE06": -0.24, "screened hybrid": 0.15, "r²SCAN+rVV10": -0.58, "rev-vdW-DF2": -0.48}, {"member": "Sc_ad in InSe", "note": "HSE06's gap is 2.27 eV. In HSE06 the neutral adatom has moved one of the sheet's atoms 1.4 Å off its site, so this level may join two forms. At the charge +1, r²SCAN+rVV10 has another shape or spin than HSE06, and rev-vdW-DF2 starts from that.", "HSE06": 0.42, "screened hybrid": 0.39, "r²SCAN+rVV10": 0.31}, {"member": "Sc_ad in phosphorene", "note": "HSE06's gap is 1.60 eV. At the charge +1, r²SCAN+rVV10 has another shape or spin than HSE06, and rev-vdW-DF2 starts from that. At the charge 0 the same atoms were 1.1 eV lower as another defect, in HSE06, which isn't counted.", "HSE06": -0.15, "screened hybrid": -0.27, "r²SCAN+rVV10": -0.29, "rev-vdW-DF2": -0.43}, {"member": "Sc_ad in HfS₂", "note": "HSE06's gap is 2.18 eV.", "HSE06": 0.55, "screened hybrid": 0.54, "r²SCAN+rVV10": 0.39, "rev-vdW-DF2": 0.26}, {"member": "Sc_ad in ZrSe₂", "note": "HSE06's gap is 1.21 eV. In r²SCAN+rVV10, rev-vdW-DF2 and r²SCAN+rVV10 with spin–orbit coupling a carrier spreads over the cell, unlike in HSE06.", "HSE06": 0.26, "screened hybrid": 0.24, "r²SCAN+rVV10": 0.18, "rev-vdW-DF2": 0.03}, {"member": "Sc_ad in PtSe₂", "note": "HSE06's gap is 1.98 eV. At the charge 0, r²SCAN+rVV10 has another shape or spin than HSE06, and rev-vdW-DF2 starts from that. At the charge 0 the same atoms were 1.2 eV lower as another defect, in HSE06, which isn't counted.", "HSE06": -0.18, "screened hybrid": -0.14, "r²SCAN+rVV10": -0.21, "rev-vdW-DF2": -0.18}, {"member": "Sc_ad in PtS₂", "note": "HSE06's gap is 2.69 eV. At the charge +1, r²SCAN+rVV10 has another shape or spin than HSE06, and rev-vdW-DF2 starts from that. At the charge 0 the same atoms were 1.4 eV lower as another defect, in HSE06, which isn't counted.", "HSE06": -0.16, "screened hybrid": -0.16, "r²SCAN+rVV10": -0.13, "rev-vdW-DF2": -0.15}, {"member": "Sc_ad in SnSe₂", "note": "HSE06's gap is 1.52 eV. A carrier spreads over the cell, so this is a shallow, band-like level whose depth is mostly set by the cell's size, above all in the screened hybrid. In r²SCAN+rVV10 it moves by +0.18 eV from Γ to the zone's boundary. At the charge 0 the adatom has sunk in and pushed the atom under it towards the other face, nearly as a split interstitial, so this isn't a plain adatom's value.", "HSE06": 0.4, "screened hybrid": 0.43, "r²SCAN+rVV10": 0.22, "rev-vdW-DF2": 0.04}, {"member": "Sc_ad in GaS", "note": "HSE06's gap is 3.24 eV.", "HSE06": 0.18, "screened hybrid": 0.15, "r²SCAN+rVV10": 0.07, "rev-vdW-DF2": 0.15}, {"member": "Sc_ad in WSSe on the Se face", "note": "HSE06's gap is 2.24 eV.", "HSE06": 0.19, "screened hybrid": 0.15, "r²SCAN+rVV10": 0.09, "rev-vdW-DF2": -0.09}], "agreement": {"margin": 0.1, "all methods": {"on_each_member's_sign": {"agree": 6, "disagree": 1, "too_close_to_tell": 7}, "on_each_pair's_order": {"agree": 51, "disagree": 7, "too_close_to_tell": 33}}, "screened hybrid against HSE06": {"on_each_member's_sign": {"agree": 12, "disagree": 1, "too_close_to_tell": 1}, "on_each_pair's_order": {"agree": 59, "disagree": 2, "too_close_to_tell": 30}, "mean_difference": 0.0371, "mean_absolute_difference_as_percent_of_the_mean_size": 30.3, "mean_absolute_difference_in_changes_between_members_as_percent_of_their_mean_size": 44.1}, "r²SCAN+rVV10 against HSE06": {"on_each_member's_sign": {"agree": 11, "disagree": 0, "too_close_to_tell": 3}, "on_each_pair's_order": {"agree": 63, "disagree": 0, "too_close_to_tell": 28}, "mean_difference": -0.104, "mean_absolute_difference_as_percent_of_the_mean_size": 42.4, "mean_absolute_difference_in_changes_between_members_as_percent_of_their_mean_size": 34.5}, "rev-vdW-DF2 against HSE06": {"on_each_member's_sign": {"agree": 7, "disagree": 0, "too_close_to_tell": 6}, "on_each_pair's_order": {"agree": 49, "disagree": 1, "too_close_to_tell": 28}, "mean_difference": -0.202, "mean_absolute_difference_as_percent_of_the_mean_size": 74.9, "mean_absolute_difference_in_changes_between_members_as_percent_of_their_mean_size": 47.6}}}, {"quantity": "the (0/-1) level, in eV above the middle of each method's own gap", "methods_and_checks": ["Plane-wave DFT, of single defects or pairs in free-standing monolayers, in cells of 72 to 252 sites at Γ, with no spin–orbit coupling. Each charge's lowest shape and spin was searched for, and charged cells are corrected to a lone defect. HSE06, r²SCAN+rVV10 and rev-vdW-DF2 are relaxed on their own lattices. The screened hybrid, whose exact exchange follows the sheet's screening, is a single point on HSE06's structure. X_Y is X on a site of Y, v a vacancy, ad an adatom and i an interstitial. The levels missed their lab check, by about 15% of the gap against 12 that were measured on substrates, and ordered those no better than chance. HSE06's type of doping was right in 24 of 26 cases. No formation energy was checked against a measurement."], "members": [{"member": "Sc_ad in WS₂", "note": "HSE06's gap is 2.36 eV.", "HSE06": 1.43, "screened hybrid": 1.39, "r²SCAN+rVV10": 1.31, "rev-vdW-DF2": 1.07}, {"member": "Sc_ad in WSe₂", "note": "HSE06's gap is 2.08 eV. At the charge -1 the carrier is lower when spread over the cell in HSE06 and r²SCAN+rVV10, where a higher state that holds it is counted. At the charge 0 the same atoms were 1.0 eV lower as another defect, in HSE06, which isn't counted. At the charge -1 the same atoms were 1.6 eV lower as another defect, in r²SCAN+rVV10's rough search, which isn't counted.", "HSE06": 1.43, "screened hybrid": 1.4, "r²SCAN+rVV10": 1.3, "rev-vdW-DF2": 1.06}, {"member": "Sc_ad in MoSe₂", "note": "HSE06's gap is 1.98 eV. In HSE06 the perfect sheet's own level for trapped electrons is deeper than this one or within 0.2 eV of it, so in this step the defect holds them little better, if at all. At the charge 0, r²SCAN+rVV10 has another shape or spin than HSE06, and rev-vdW-DF2 starts from that. At the charge 0 the same atoms were 0.9 eV lower as another defect, in HSE06, which isn't counted. At the charge -1 the same atoms were 1.2 eV lower as another defect, in r²SCAN+rVV10's rough search, which isn't counted.", "HSE06": 1.11, "screened hybrid": 0.92, "r²SCAN+rVV10": 0.96, "rev-vdW-DF2": 0.79}, {"member": "Sc_ad in MoTe₂", "note": "HSE06's gap is 1.57 eV. In HSE06 the perfect sheet's own level for trapped electrons is deeper than this one or within 0.2 eV of it, so in this step the defect holds them little better, if at all. At the charge 0, r²SCAN+rVV10 has another shape or spin than HSE06, and rev-vdW-DF2 starts from that. At the charge -1, r²SCAN+rVV10 has another shape or spin than HSE06, and rev-vdW-DF2 starts from that. At the charge 0 the same atoms were 0.8 eV lower as another defect, in HSE06, which isn't counted.", "HSE06": 0.72, "screened hybrid": 0.69, "r²SCAN+rVV10": 0.8}, {"member": "Sc_ad in h-BN", "note": "HSE06's gap is 5.67 eV. In HSE06, the screened hybrid, r²SCAN+rVV10, rev-vdW-DF2 and r²SCAN+rVV10 with spin–orbit coupling electrons reach far into the cell's vacuum, so that state may not be bound. At the charge 0, r²SCAN+rVV10 has another shape or spin than HSE06, and rev-vdW-DF2 starts from that.", "HSE06": 2.65, "screened hybrid": 2.83, "r²SCAN+rVV10": 2.31, "rev-vdW-DF2": 2.22}, {"member": "Sc_ad in InSe", "note": "HSE06's gap is 2.27 eV. In HSE06 the neutral adatom has moved one of the sheet's atoms 1.4 Å off its site, so this isn't a plain adatom's value. At the charge -1 the same atoms were 0.4 eV lower as another defect, in r²SCAN+rVV10's rough search, which isn't counted.", "HSE06": 0.91, "screened hybrid": 0.93, "r²SCAN+rVV10": 0.71}, {"member": "Sc_ad in phosphorene", "note": "HSE06's gap is 1.60 eV. The defect overlaps its images, so this value depends on the cell's size. In r²SCAN+rVV10 it moves by +0.13 eV from Γ to the zone's boundary. At the charge 0 the same atoms were 1.1 eV lower as another defect, in HSE06, which isn't counted. At the charge -1 the same atoms were 2.0 eV lower as another defect, in r²SCAN+rVV10's rough search, which isn't counted.", "HSE06": 1.12, "screened hybrid": 1.05, "r²SCAN+rVV10": 0.88, "rev-vdW-DF2": 0.77}, {"member": "Sc_ad in HfS₂", "note": "HSE06's gap is 2.18 eV.", "HSE06": 1.04, "screened hybrid": 1.04, "r²SCAN+rVV10": 0.88, "rev-vdW-DF2": 0.69}, {"member": "Sc_ad in ZrSe₂", "note": "HSE06's gap is 1.21 eV.", "HSE06": 0.6, "screened hybrid": 0.58, "r²SCAN+rVV10": 0.5}, {"member": "Sc_ad in PtSe₂", "note": "HSE06's gap is 1.98 eV. At the charge 0, r²SCAN+rVV10 has another shape or spin than HSE06, and rev-vdW-DF2 starts from that. At the charge 0 the same atoms were 1.2 eV lower as another defect, in HSE06, which isn't counted.", "HSE06": 0.17, "screened hybrid": 0.19, "r²SCAN+rVV10": 0.23, "rev-vdW-DF2": 0.29}, {"member": "Sc_ad in PtS₂", "note": "HSE06's gap is 2.69 eV. At the charge 0 the same atoms were 1.4 eV lower as another defect, in HSE06, which isn't counted.", "HSE06": 0.6, "screened hybrid": 0.63, "r²SCAN+rVV10": 0.64, "rev-vdW-DF2": 0.57}, {"member": "Sc_ad in SnSe₂", "note": "No such level was found in or near the gap."}, {"member": "Sc_ad in GaS", "note": "HSE06's gap is 3.24 eV. At the charge -1 the same atoms were 1.4 eV lower as another defect, in r²SCAN+rVV10's rough search, which isn't counted.", "HSE06": 0.97, "screened hybrid": 0.97, "r²SCAN+rVV10": 0.89, "rev-vdW-DF2": 0.83}, {"member": "Sc_ad in WSSe on the Se face", "note": "HSE06's gap is 2.24 eV.", "HSE06": 1.45, "screened hybrid": 1.4, "r²SCAN+rVV10": 1.3, "rev-vdW-DF2": 1.1}], "agreement": {"margin": 0.1, "all methods": {"on_each_member's_sign": {"agree": 13, "disagree": 0}, "on_each_pair's_order": {"agree": 60, "disagree": 0, "too_close_to_tell": 18}}, "screened hybrid against HSE06": {"on_each_member's_sign": {"agree": 13, "disagree": 0}, "on_each_pair's_order": {"agree": 65, "disagree": 0, "too_close_to_tell": 13}, "mean_difference": -0.0138, "mean_absolute_difference_as_percent_of_the_mean_size": 4.8, "mean_absolute_difference_in_changes_between_members_as_percent_of_their_mean_size": 13.0}, "r²SCAN+rVV10 against HSE06": {"on_each_member's_sign": {"agree": 13, "disagree": 0}, "on_each_pair's_order": {"agree": 62, "disagree": 0, "too_close_to_tell": 16}, "mean_difference": -0.115, "mean_absolute_difference_as_percent_of_the_mean_size": 13.0, "mean_absolute_difference_in_changes_between_members_as_percent_of_their_mean_size": 21.3}, "rev-vdW-DF2 against HSE06": {"on_each_member's_sign": {"agree": 10, "disagree": 0}, "on_each_pair's_order": {"agree": 36, "disagree": 0, "too_close_to_tell": 9}, "mean_difference": -0.258, "mean_absolute_difference_as_percent_of_the_mean_size": 23.6, "mean_absolute_difference_in_changes_between_members_as_percent_of_their_mean_size": 26.8}}}]}